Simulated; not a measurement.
{"formula": "C14H12N2O", "space_group": "P-1", "property": "Bader charges", "method": {"name": "r²SCAN+rVV10, with Bader's analysis of the density", "program": "our DFT code", "known_error": "In our tests on over 100 crystals, our DFT code's and VASP's mean charges of an element differed by 0.01 e in the median, and by about 0.3 e at most, in perchlorates, where our DFT code's match a calculation with all the electrons."}, "notes": ["Sites are numbered by element in the order of the structure's list, and are given only where an element's atoms differ by 0.05 e or more.", "A Bader charge is not an oxidation state: in a salt it's usually smaller, and in an alloy it also counts how the atoms share the space.", "Our own script averages the atoms' charges, and gives any maximum of the density on a bond between two like atoms of a non-metal or metalloid to those atoms.", "The remaining notes are on the crystal's structure and ground state.", "In a crystal of molecules, the gap in r²SCAN+rVV10 was typically 35 to 45% narrower than by G₀W₀ in our tests."], "structure": {"cell": {"a": 7.238, "b": 9.366, "c": 9.415, "alpha": 119.21, "beta": 95.59, "gamma": 88.77}, "sites": [["C", "2i", -0.0007, 0.118, 0.2993], ["C", "2i", 0.0263, 0.703, 0.266], ["C", "2i", 0.0404, 0.168, 0.7603], ["C", "2i", 0.0642, 0.979, 0.3081], ["C", "2i", 0.0754, 0.4588, 0.8058], ["C", "2i", 0.1962, 0.7267, 0.3583], ["C", "2i", 0.2104, 0.156, 0.9961], ["C", "2i", 0.2142, 0.1868, 0.8651], ["C", "2i", 0.2428, 0.9991, 0.3967], ["C", "2i", 0.2855, 0.5981, 0.3886], ["C", "2i", 0.3698, 0.1769, 0.0998], ["C", "2i", 0.3816, 0.238, 0.8392], ["C", "2i", 0.4585, 0.7445, 0.0586], ["C", "2i", 0.4635, 0.7739, 0.9278], ["H", "2i", -0.0205, 0.5592, 0.8412], ["H", "2i", 0.08, 0.1212, 0.0199], ["H", "2i", 0.1594, 0.4646, 0.7181], ["H", "2i", 0.1852, 0.5367, 0.4213], ["H", "2i", 0.1679, 0.4804, 0.9131], ["H", "2i", 0.3407, 0.5046, 0.2769], ["H", "2i", 0.3286, 0.7071, 0.081], ["H", "2i", 0.3637, 0.1559, 0.2029], ["H", "2i", 0.3381, 0.7591, 0.8482], ["H", "2i", 0.3853, 0.2616, 0.7378], ["H", "2i", 0.3998, 0.6498, 0.4853], ["H", "2i", 0.4265, 0.8791, 0.4795], ["O", "2i", 0.3486, 0.1218, 0.4503], ["N", "2i", 0.0492, 0.7633, 0.7009], ["N", "2i", 0.2941, 0.8693, 0.42]], "relaxed_in": "r²SCAN+rVV10", "starting_structure": "a measured one from the Crystallography Open Database"}, "values": {"mean_charges_e": {"C": 0.19, "H": 0.1, "O": -1.26, "N": -1.33}, "charges_of_unlike_sites_e": {"C1": 0.93, "C2": 0.04, "C3": 0.0, "C4": 0.08, "C5": -0.01, "C6": 0.49, "C7": -0.04, "C8": -0.03, "C9": 1.43, "C10": -0.02, "C11": -0.03, "C12": -0.04, "C13": -0.04, "C14": -0.04, "H1": 0.04, "H2": 0.06, "H3": 0.05, "H4": 0.09, "H5": 0.03, "H6": 0.06, "H7": 0.04, "H8": 0.08, "H9": 0.09, "H10": 0.08, "H11": 0.06, "H12": 0.54, "N1": -1.28, "N2": -1.37}, "mean_basin_volumes_Å3": {"C": 9.9, "H": 6.2, "O": 17.6, "N": 17.6}}, "ground_state": {"method": "r²SCAN+rVV10", "program": "our DFT code", "energy_above_hull_meV_per_atom": 179, "magnetic_order": "none"}, "notes_on_the_results": {"notes": ["The basins leave out 4% of the cell, where the density is under 0.001 electrons per bohr³.", "The remaining notes are on the crystal's structure and ground state.", "Its volume ends 8% smaller than in the measured structure from which it began. The calculation leaves out thermal and zero-point expansion."]}, "run_times": {"this_property": ["Our DFT code, r²SCAN+rVV10 single point with Bader charges (58 atoms, 80 k-points): 19 s on 16 vCPUs (AMD EPYC)."]}}